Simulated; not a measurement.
{"formula": "Ba4N2HI", "space_group": "R-3m", "property": "spin–orbit splittings at the band edges", "method": {"name": "r²SCAN with spin–orbit coupling", "program": "dft", "known_error": "In our tests on 11 semiconductors with no atom heavier than tellurium, r²SCAN's split-off energies were typically 5% under the measured ones (in Carrier and Wei, arXiv:cond-mat/0403409), while its gaps are usually too narrow, and its spin splittings have had only one test against measurement (Sakano et al., arXiv:1205.3005)."}, "notes": ["The bands, and so the gap, were made self-consistent with spin–orbit coupling, with no atom moved.", "The crystal has an inversion, which with time reversal keeps every level twofold, so no band's spins are split.", "Coordinates of k are in the reciprocal axes of the conventional cell.", "The remaining notes are on the crystal's structure and ground state.", "The gap in r²SCAN+rVV10 is typically 20 to 30% too narrow, by our tests."], "values": {"r²SCAN_gap_without_the_coupling_eV": 1.32, "r²SCAN_gap_with_the_coupling_eV": 1.31, "valence_top_at": "zone-boundary point k = (0.5, 0, 0.5)", "conduction_bottom_at": "zone-boundary point k = (0, 0.5, 1)", "valence_spin_splitting_meV": 0, "valence_spin_splitting_coefficient_α_eV_Å": 0, "conduction_spin_splitting_meV": 0, "conduction_spin_splitting_coefficient_α_eV_Å": 0}, "structure": {"cell": {"a": 4.089, "c": 45.3}, "sites": [["Ba", "6c", 0, 0, 0.1063], ["Ba", "6c", 0, 0, 0.3748], ["N", "6c", 0, 0, 0.2593], ["H", "3a", 0, 0, 0], ["I", "3b", 0, 0, 0.5]], "relaxed_in": "r²SCAN+rVV10", "starting_structure": "a calculated one, made by putting other elements into a structure from the Materials Project or the Crystallography Open Database and relaxing it with the learned potential PET-OMat"}, "ground_state": {"method": "r²SCAN+rVV10", "program": "dft", "energy_above_hull_meV_per_atom": 16, "magnetic_order": "none"}, "notes_on_the_results": {"notes": ["Without the coupling, neither edge is a threefold level that lies clear of the other bands, so no split-off energy is given."]}, "run_times": {"this_property": ["r²SCAN single point, 2 runs (8 atoms): 3 s (49 k-points) and 5 s (196 k-points) on 4 vCPUs (AMD EPYC).", "r²SCAN single point with band energies, 3 runs (8 atoms, 49 k-points): from 4 s (bands at 12 k-points) to 6 s (bands at 42 k-points) on 4 vCPUs (AMD EPYC), summing to 15 s.", "r²SCAN+SOC single point with band energies (8 atoms, 49 k-points, with a search for the band edges over many further k-points): 28 s on 16 vCPUs (Intel Xeon).", "Together these used 9.0 vCPU-minutes."]}}